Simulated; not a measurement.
{"formula": "AgGaGeSe4", "space_group": "I-4", "property": "effective masses", "method": {"name": "r²SCAN+rVV10 without spin–orbit coupling or phonons, as the bare bands' conductivity masses, averaged over each edge's carriers at 300 K", "program": "The DFT code and BoltzTraP2 26.3.1", "known_error": "In our tests against HSE06 with spin–orbit coupling, r²SCAN's mean masses were 8% off for the electrons of 12 semiconductors and 13% off for the holes of nine, which were mostly too light."}, "notes": ["A carrier's mass is the harmonic mean over directions.", "The distance to the next band is the least at one k-point, among the states within 0.1 eV of the edge.", "Coordinates of k are in the reciprocal axes of the conventional cell.", "The remaining notes are on the crystal's structure and ground state.", "r²SCAN+rVV10 puts Cu's and Ag's filled d levels too high, so such a compound's gap is typically 0.6 to 1.1 eV too narrow, and can close."], "caution": "Some of these results are doubtful; see the notes after them.", "values": {"electron_mass_mₑ": 0.24, "electron_masses_by_direction_mₑ": {"in the ab plane": 0.2, "along c": 0.37}, "electron_density_of_states_mass_mₑ": 0.23, "effective_density_of_conduction_states_at_300_K_per_cm3": 2.8e+18, "conduction_bottom_at": "Γ", "distance_to_the_next_conduction_band_eV": 1.18, "hole_mass_mₑ": 1.5, "hole_masses_by_direction_mₑ": {"in the ab plane": 1.4, "along c": 2.0}, "hole_density_of_states_mass_mₑ": 6.3, "effective_density_of_valence_states_at_300_K_per_cm3": 4e+20, "valence_top_at": "near k = (0.63, 0.11, 0)", "distance_to_the_next_valence_band_eV": 0.0}, "structure": {"cell": {"a": 5.887, "c": 10.25}, "sites": [["Ag", "2a", 0, 0, 0], ["Ga", "2b", 0, 0, 0.5], ["Ge", "2c", 0, 0.5, 0.25], ["Se", "8g", 0.2343, 0.2349, 0.3615]], "relaxed_in": "r²SCAN+rVV10", "starting_structure": "a calculated one from the Alexandria database"}, "ground_state": {"method": "r²SCAN+rVV10", "program": "dft", "energy_above_hull_meV_per_atom": 8, "magnetic_order": "none"}, "notes_on_the_results": {"notes": ["HSE06 puts the valence top at Γ, so the holes' masses may differ from these.", "With spin–orbit coupling the valence top is at Γ, so the holes' masses may differ from these.", "The remaining notes are on the crystal's structure and ground state.", "The crystal lies 8 meV per atom above another structure of this formula, one from our own calculations in space group I-4 too but with its atoms arranged differently."]}, "run_times": {"this_property": ["r²SCAN+rVV10 single point with band energies, 3 runs (7 atoms, 4×4×4 k-mesh): from 8 s (bands at 1 k-point) to 18 s (bands at 66 k-points) on 4 vCPUs (AMD EPYC), summing to 41 s.", "r²SCAN+rVV10 single point with band energies, 4 runs (7 atoms, 4×4×4 k-mesh): from 12 s to 20 s (both of those: bands at 320 k-points) on 16 vCPUs (AMD EPYC), summing to 68 s.", "BoltzTraP2, band interpolation and Boltzmann transport (7 atoms, 4 bands, 629 irreducible k-points): 33 s on 4 vCPUs (AMD EPYC).", "Together these used 23 vCPU-minutes."]}}